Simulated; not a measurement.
{"formula": "AuGa2Te4", "space_group": "P-42m", "property": "Bader charges", "method": {"name": "r²SCAN+rVV10, with Bader's analysis of the density", "program": "our DFT code", "known_error": "In our tests on over 100 crystals, our DFT code's and VASP's mean charges of an element differed by 0.01 e in the median, and by about 0.3 e at most, in perchlorates, where our DFT code's match a calculation with all the electrons."}, "notes": ["A Bader charge is not an oxidation state: in a salt it's usually smaller, and in an alloy it also counts how the atoms share the space.", "Our own script averages the atoms' charges, and gives any maximum of the density on a bond between two like atoms of a non-metal or metalloid to those atoms.", "Electrons between the atoms, as in an electride, count as an atom's unless the density has a maximum there.", "The values leave out spin–orbit coupling."], "values": {"mean_charges_e": {"Au": -0.27, "Ga": 0.67, "Te": -0.27}, "mean_basin_volumes_Å3": {"Au": 28.4, "Ga": 17.9, "Te": 37.0}}, "structure": {"cell": {"a": 5.74, "c": 6.449}, "sites": [["Au", "1a", 0, 0, 0], ["Ga", "2f", 0.5, 0, 0.5], ["Te", "4n", 0.2717, 0.2717, 0.243]], "relaxed_in": "r²SCAN+rVV10", "starting_structure": "a calculated one from the Alexandria database"}, "ground_state": {"method": "r²SCAN+rVV10", "program": "our DFT code", "energy_above_hull_meV_per_atom": 50, "magnetic_order": "none"}, "run_times": {"this_property": ["Our DFT code, r²SCAN+rVV10 single point with Bader charges (7 atoms, 400 k-points): 27 s on 4 vCPUs (AMD EPYC)."]}}